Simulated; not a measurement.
{"formula": "Zr2Ni4ZnAl", "space_group": "P-3m1", "property": "Bader charges", "method": {"name": "r²SCAN, with Bader's analysis of the density", "program": "our DFT code", "known_error": "In our tests on over 100 crystals, our DFT code's and VASP's mean charges of an element differed by 0.01 e in the median, and by about 0.3 e at most, in perchlorates, where our DFT code's match a calculation with all the electrons."}, "notes": ["Sites are numbered by element in the order of the structure's list, and are given only where an element's atoms differ by 0.05 e or more.", "A Bader charge is not an oxidation state: in a salt it's usually smaller, and in an alloy it also counts how the atoms share the space.", "Our own script averages the atoms' charges, and gives any maximum of the density on a bond between two like atoms of a non-metal or metalloid to those atoms.", "Electrons between the atoms, as in an electride, count as an atom's unless the density has a maximum there."], "structure": {"cell": {"a": 4.067, "c": 8.023}, "sites": [["Zr", "2d", "1/3", "2/3", 0.2484], ["Ni", "2d", "1/3", "2/3", 0.5839], ["Ni", "2d", "1/3", "2/3", 0.9151], ["Zn", "1a", 0, 0, 0], ["Al", "1b", 0, 0, 0.5]], "relaxed_in": "r²SCAN", "starting_structure": "a calculated one from the Open Quantum Materials Database"}, "values": {"mean_charges_e": {"Zr": 1.62, "Ni": -1.2, "Zn": -0.03, "Al": 1.58}, "charges_of_unlike_sites_e": {"Ni1": -1.61, "Ni2": -0.79}, "mean_basin_volumes_Å3": {"Zr": 13.7, "Ni": 16.5, "Zn": 13.7, "Al": 8.0}}, "ground_state": {"method": "r²SCAN", "program": "our DFT code", "energy_above_hull_meV_per_atom": 4, "magnetic_order": "none"}, "run_times": {"this_property": ["Our DFT code, r²SCAN single point with Bader charges (8 atoms, 882 k-points): 47 s on 4 vCPUs (AMD EPYC)."]}}